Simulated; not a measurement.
{"formula": "Ti2Pd2InBi", "space_group": "I-42d", "property": "surface energy and band edges", "of": {"face": "(2 1 1)", "terminations": ["Pd, with TiBi at 0.32 Å and Pd at 0.69 Å beneath it as cut", "TiIn, with Pd at 0.36 Å and TiIn at 0.66 Å beneath it as cut"]}, "method": {"name": "r²SCAN on a slab, with HSE06 for the band edges that are marked so", "program": "dft", "known_error": "In our tests on ten faces, ionisation energies were on average 0.4 eV off in HSE06 and 0.8 in r²SCAN, and up to 1.1 and 1.7 too low (MgO), and seven faces' affinities 0.3 and 0.4 eV off on average, and up to 0.9 and 1.2; the surface energy is untested."}, "notes": ["The band edges given are the crystal's own.", "The surface stress is rough: in our test on one face of a metal, it went from 0.8 to 1.9 N/m with the mesh and the thickness.", "The cut breaks 8.9 Ti–Pd (2.64 to 2.76 Å), 7.8 Ti–Bi (3.12 to 3.21 Å), 7.8 Ti–In (3.05 to 3.12 Å), 5.6 Pd–Bi (2.72 Å) and 3.4 Pd–In (2.69 Å) bonds per nm², for the two new faces together.", "The slab's two sides differ, so its energy and stress are their means, and any pair of numbers is in the order of the terminations.", "The slab is bare and stoichiometric. A learned potential (PET-OMat) chose its cut and starting positions, from which r²SCAN relaxed it, with its middle held. A reconstruction may have been missed.", "The remaining notes are on the crystal's structure and ground state.", "Without spin–orbit coupling, the gap in r²SCAN of a compound of Pb, Bi or Po can be far wider than the real one, as it is in PbTe and Bi₂Te₃."], "caution": "Some of these results are doubtful; see the notes after them.", "values": {"mean_surface_energy_J_per_m2": 1.34, "ionisation_energy_eV": [4.41, 4.37], "electron_affinity_eV": [3.92, 3.88], "ionisation_energy_hse06_eV": [4.49, 4.47], "electron_affinity_hse06_eV": [3.84, 3.82], "work_function_eV": [4.08, 4.04], "mean_tensile_surface_stress_averaged_over_directions_N_per_m": 0.5, "outer_atoms_move_out_from_slab_middle_A": [{"Pd": -0.26}, {"Ti": -1.62, "In": -0.32}]}, "structure": {"cell": {"a": 6.236, "c": 12.52}, "sites": [["Ti", "8c", 0, 0, 0.2439], ["Pd", "8d", 0.2456, 0.25, 0.125], ["In", "4a", 0, 0, 0], ["Bi", "4b", 0, 0, 0.5]], "relaxed_in": "r²SCAN", "starting_structure": "a calculated one from the Open Quantum Materials Database", "slab": {"atoms": 72, "thickness_A": 16.3, "surface_cell": {"a": 7.66, "b": 11.68, "gamma": 89.8}}}, "ground_state": {"method": "r²SCAN", "program": "dft", "energy_above_hull_meV_per_atom": 31, "magnetic_order": "none"}, "notes_on_the_results": {"notes": ["Relaxing forms new Ti–Ti bonds of 2.63 Å.", "It moves Ti atoms by up to 2.6 Å, so the values are of a face that has rearranged, and may no longer end as it was cut.", "The slab has no gap, because its faces have states of their own or charge passes between them. Moments or a larger reconstruction could open a gap and lower the energy.", "HSE06 was run on a mesh that is coarse for a slab with no gap, so its band edges are less sure.", "The values leave out spin–orbit coupling, which takes the crystal's gap from 0.48 to 0.46 eV, and can move both band edges.", "Another cut of this face gives 1.37 J/m², as the mean of its two sides."]}, "run_times": {"this_property": ["The learned potential PET-OMat, first guess at the structure, which DFT may not use (12 atoms): 12 s on 4 vCPUs (AMD EPYC).", "The learned potential PET-OMat, screening and relaxations of candidate slabs, 3 runs (at most 128 atoms): from 53 s (1 face) to 4.1 min (13 faces) on 16 vCPUs, summing to 6.4 min.", "r²SCAN single point, 22 runs: from 25 s (48 atoms, 6 k-points, cell with vacuum) to 11 min (72 atoms, 40 k-points, cell with vacuum) on 16 vCPUs (Intel Xeon), summing to 59 min.", "r²SCAN single point, 2 runs (144 atoms, 20 k-points, cell with vacuum): 10 to 13 min each on 32 vCPUs (Intel Xeon).", "r²SCAN single point, 4 runs: from 54 s (24 atoms, 9 k-points, cell with vacuum) to 3.3 min (24 atoms, 105 k-points) on 4 vCPUs (Intel Xeon), summing to 6.8 min.", "r²SCAN relaxation in a fixed cell, 12 runs (cell with vacuum): from 23 s (24 atoms, 12 k-points, 6 steps) to 17 min (96 atoms, 12 k-points, 8 steps) on 16 vCPUs, summing to 49 min.", "r²SCAN relaxation in a fixed cell (144 atoms, 12 k-points, cell with vacuum, 6 steps): 19 min on 32 vCPUs (Intel Xeon).", "HSE06 single point with band energies (12 atoms, 75 k-points, bands at 2 k-points): 50 s on 16 vCPUs (Intel Xeon).", "r²SCAN single point with band energies (12 atoms, 75 k-points, bands at 1 k-point): 21 s on 4 vCPUs (Intel Xeon).", "r²SCAN single point with band energies (144 atoms, 20 k-points, bands at 14 k-points, cell with vacuum): 19 min on 32 vCPUs (Intel Xeon).", "r²SCAN single point with band energies, 3 runs (cell with vacuum): from 58 s (36 atoms, 81 k-points, bands at 16 k-points) to 4.7 min (72 atoms, 15 k-points, bands at 14 k-points) on 16 vCPUs, summing to 7.1 min.", "HSE06 single point, 4 runs (cell with vacuum): from 98 s (24 atoms, 9 k-points) to 8.1 min (48 atoms, 6 k-points) on 16 vCPUs (Intel Xeon), summing to 20 min.", "Together these used 71 vCPU-hours.", "These runs were for 5 cuts of its faces together."]}}